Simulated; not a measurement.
{"formula": "CaCu2S2", "space_group": "P-3m1", "property": "surface energy and band edges", "of": {"face": "(0 0 0 1)", "termination": "Cu, with S at 0.75 Å beneath it as cut"}, "method": {"name": "r²SCAN on a slab, with HSE06 for the band edges that are marked so", "program": "dft", "known_error": "In our tests on ten faces, ionisation energies were on average 0.4 eV off in HSE06 and 0.8 in r²SCAN, and up to 1.1 and 1.7 too low (MgO), and seven faces' affinities 0.3 and 0.4 eV off on average, and up to 0.9 and 1.2; the surface energy is untested."}, "notes": ["The band edges are the crystal's own, and leave out the face's states in the gap.", "The cut breaks 22.8 Cu–Cu (2.78 Å) and 15.2 Cu–S (2.39 Å) bonds per nm², for the two new faces together.", "The Cu–Cu pairs were taken for bonds by their distances alone. Here those atoms are at most weakly bonded to each other, so those pairs are better read as contacts.", "The slab is bare and stoichiometric. A learned potential (PET-OMat) chose its cut and starting positions, from which r²SCAN relaxed it, with its middle held. A reconstruction may have been missed.", "The remaining notes are on the crystal's structure and ground state.", "r²SCAN puts Cu's and Ag's filled d levels too high, so such a compound's gap is typically 0.6 to 1.1 eV too narrow, and can close."], "caution": "The crystal's structure or ground state is in some doubt; see the notes after the results.", "structure": {"cell": {"a": 3.894, "c": 6.506}, "sites": [["Ca", "1a", 0, 0, 0], ["Cu", "2d", "1/3", "2/3", 0.3744], ["S", "2d", "1/3", "2/3", 0.7412]], "relaxed_in": "r²SCAN", "starting_structure": "a measured one from the Crystallography Open Database", "slab": {"atoms": 15, "thickness_A": 19.5, "surface_cell": {"a": 3.89, "b": 3.89, "gamma": 120.0}}}, "values": {"surface_energy_J_per_m2": 0.43, "ionisation_energy_eV": 4.7, "electron_affinity_eV": 3.07, "ionisation_energy_hse06_eV": 5.24, "electron_affinity_hse06_eV": 2.82, "gap_at_face_eV": 1.33, "filled_surface_states_above_valence_top_eV": 0.29, "tensile_surface_stress_averaged_over_directions_N_per_m": 0.2, "outer_atoms_move_out_from_slab_middle_A": {"Cu": -0.37}}, "ground_state": {"method": "r²SCAN", "program": "dft", "energy_above_hull_meV_per_atom": 17, "magnetic_order": "none"}, "notes_on_the_results": {"notes": ["The remaining notes are on the crystal's structure and ground state.", "Only estimates put some other structures of this formula higher, so one may still be lower. They rest partly on a stored DFT result in the DFT code's r²SCAN+rVV10, shifted by a fit to the scale of the DFT code's r²SCAN, and partly on a structure that a learned potential relaxed, and DFT didn't."]}, "run_times": {"this_property": ["The learned potential PET-OMat, first guess at the structure, which DFT may not use (5 atoms): 12 s on 4 vCPUs (AMD EPYC).", "The learned potential PET-OMat, screening and relaxations of candidate slabs, 3 runs (at most 128 atoms): from 17 s (1 face) to 2.5 min (12 faces) on 16 vCPUs (AMD EPYC), summing to 3.4 min.", "r²SCAN relaxation in a fixed cell, 4 runs (cell with vacuum): from 18 s (30 atoms, 10 k-points, 4 steps) to 33 s (45 atoms, 10 k-points, 3 steps) on 16 vCPUs (AMD EPYC), summing to 94 s.", "r²SCAN relaxation in a fixed cell, 2 runs (25 k-points, cell with vacuum): 10 s (10 atoms, 4 steps) and 12 s (15 atoms, 2 steps) on 4 vCPUs (AMD EPYC).", "r²SCAN single point, 9 runs: from 7 s (5 atoms, 144 k-points) to 37 s (25 atoms, 18 k-points, cell with vacuum) on 4 vCPUs (AMD EPYC), summing to 2.4 min.", "r²SCAN single point, 3 runs (18 k-points, cell with vacuum): from 19 s (30 atoms) to 37 s (45 atoms) on 16 vCPUs (AMD EPYC), summing to 79 s.", "r²SCAN single point with band energies, 2 runs (18 k-points, cell with vacuum): 55 s (45 atoms, bands at 21 k-points) and 72 s (35 atoms, bands at 32 k-points) on 16 vCPUs (AMD EPYC).", "r²SCAN single point with band energies, 3 runs: from 5 s (5 atoms, 144 k-points, bands at 1 k-point) to 18 s (15 atoms, 36 k-points, bands at 16 k-points, cell with vacuum) on 4 vCPUs (AMD EPYC), summing to 28 s.", "HSE06 single point with band energies (5 atoms, 144 k-points, bands at 2 k-points): 9 s on 16 vCPUs (AMD EPYC).", "HSE06 single point, 3 runs (cell with vacuum): from 24 s (10 atoms, 16 k-points) to 10 min (30 atoms, 8 k-points) on 16 vCPUs (AMD EPYC), summing to 18 min.", "Together these used 7.2 vCPU-hours.", "These runs were for 3 cuts of its faces together."]}}